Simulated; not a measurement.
{"formula": "YSiO", "space_group": "R-3m", "property": "electric field gradients and quadrupole couplings", "method": {"name": "r²SCAN", "program": "dft", "known_error": "In our tests on 74 crystals, 83 quadrupole couplings of various elements lay typically 10% from the measured ones, and within 25% four times in five, though small ones can be far off."}, "notes": ["The gradients are for atoms at rest. Vzz is the tensor's principal value of largest size. A coupling is the size of eQVzz/h, for the isotope's tabulated quadrupole moment Q (Stone, IAEA, INDC(NDS)-0833, 2021)."], "values": {"sites": {"Y": {"Vzz_1e21_V_per_m2": 2.52, "asymmetry": 0.0}, "Si": {"Vzz_1e21_V_per_m2": -3.4, "asymmetry": 0.0}, "O": {"Vzz_1e21_V_per_m2": -0.81, "asymmetry": 0.0, "Vzz_axis": "along c (towards a neighbouring Y)", "isotope": "17O", "quadrupole_coupling_size_MHz": 0.498, "highest_NQR_line_MHz": 0.149}}}, "structure": {"cell": {"a": 3.783, "c": 25.007}, "sites": [["Y", "6c", 0, 0, 0.2239], ["Si", "6c", 0, 0, 0.3528], ["O", "6c", 0, 0, 0.1315]], "relaxed_in": "r²SCAN", "starting_structure": "a guess, made by putting other elements into another crystal's structure, and relaxing or resizing it with learned potentials"}, "ground_state": {"method": "r²SCAN", "program": "dft", "energy_above_hull_meV_per_atom": 0, "magnetic_order": "none"}, "notes_on_the_results": {"notes": ["By Löwdin's projections, O's p orbital along the axis of Vzz holds 1.67 electrons, and the two across it 1.66 each on average. These counts move charge from anions to cations, so they compare only between sites with like neighbours, and to about 0.03 electron. In our tests an imbalance of under 0.2 electron followed the gradient poorly.", "The remaining notes are on the crystal's structure and ground state.", "At its size, the gap in r²SCAN is typically 20 to 40% too narrow, by our tests, and can be under half the real one."]}, "run_times": {"this_property": ["r²SCAN single point with electric field gradients (6 atoms, 432 k-points): 4 s on 4 vCPUs (AMD EPYC).", "r²SCAN single point (6 atoms, 432 k-points): 6 s on 4 vCPUs (AMD EPYC).", "Together these used 40 vCPU-seconds."]}}